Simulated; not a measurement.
{"step": "BH3* → BH2* + H*", "covered_by": "(CH3)3CN*, 5 in the cell, or 2.9 a nm²", "face": "Mo(110)", "about": "Part of a network of reactions for the thermal atomic layer deposition of Mo on itself. The slab was cut from the crystal at rev-vdW-DF2's lattice (a = 3.149 Å), and is 6.7 Å thick, with its lowest 50% of atoms held. In rev-vdW-DF2's tests of this slab with Cl, CO and an adatom, a finer k-mesh than the energies' moved an energy of adsorption by up to 0.03 eV (1.5%), a wider cell (where the site was the same) by 0.02 eV (0.8%), and more held layers by 0.02 eV (0.9%), where the percentages are of those energies' mean size. ", "method": "Plane-wave PAW DFT in our DFT code. rev-vdW-DF2 made the structures and vibrations, from starts that learned potentials proposed, and r²SCAN+rVV10, optB88-vdW and RPBE are single points on those structures. optB88-vdW is close kin to rev-vdW-DF2, so their agreement shows little. RPBE has no dispersion, so it binds large fragments too weakly, to the slab and to each other. A star marks what is adsorbed. Energies are electronic, with no zero-point energy unless they say so. PET-MAD ran with D3 dispersion. The slab is Mo100, with its lowest 50 atoms held, in a cell of 1.75 nm² by 25 Å, with a dipole correction. Its k-mesh is 2×2 shifted for structures and 3×3 for energies, which are extrapolated from a Gaussian smearing of 0.2 eV. Each energy had a search for lower electronic states. rev-vdW-DF2's also tested for a magnet, and the other methods have spin only where it found one. In a bond or a structure the slab's atoms are marked (s) and the layer's (l), and z is from the slab's highest atom under the layer alone. Atoms count as bonded within 1.22 times the sum of their covalent radii plus 0.1 Å, and hollows of different stacking aren't told apart. Wavenumbers are with the slab held still, so by the reduced mass the stretch of a bond to one of its atoms is too low, by up to about half where that atom is much the lighter. The layer is held still too, so the stretch of a heavy atom's bond to one of its light atoms can be several times too low. The layer's copies are spectators, and whatever the equation names is added to them. Every structure has that same count, which stay whole on the slab but are arranged anew, and its energy is taken against the layer alone, as its own search arranged it, which needn't be the lowest way. What is added can squeeze the spectators into the rest of a small cell, which can cost more than on a wide face at this coverage. Only a metal atom that is added, bare or in a complex, may bond to spectators, and not if one of its ligands is their like. Any other bond to one counts as another species, and so as another step. Whether such a layer would form, or last at a process's temperature, isn't tested here. Each reactant and product is at its lowest found, in a cell of its own with the whole layer.", "the_layer_alone_in_rev-vdW-DF2": {"copies_by_their_bonds": {"N to 3 Mo": 5}}, "search": "The learned potential PET-MAD began 18 scans and 40 guesses with the bonds half made, tried tops in 64 further arrangements of the spectators, and refined the lowest. DFT tried 3 of its lowest paths, and a lower one may exist. Moves between sites, of the spectators too, are taken to be faster than the step.", "known_errors": ["Against 15 barriers of small molecules on Ru, Rh, Ir and NiAl, derived from measurements (three are those of functionals that match molecular beams, one of them RPBE), the mean absolute error was 0.41 eV (46% of the mean size) in rev-vdW-DF2, 0.50 (55%) in r²SCAN+rVV10, 0.35 (39%) in optB88-vdW and 0.16 (18%) in RPBE. On average rev-vdW-DF2 put the 7 from the gas 0.56 eV (77%) too low, the 5 splittings on the surface 0.29 eV (31%) too low and the 3 recombinations 0.28 eV (22%) too high. In rev-vdW-DF2, 29 differences between them of over 0.2 eV (0.87 on average) were 58% off, and 86% had the right sign. So rev-vdW-DF2 missed our pass mark (0.2 eV and 25%, with differences under 50% off and 85% right in sign). RPBE met it. Trends between faces are barely tested. No measured case had a halogen, a precursor or a large ligand, or was on Mo or a silicide.", "That check is of clean faces. Among spectators only two values were checked, water's binding among O on Ru and CO's barrier to burning among O on Rh (with 0.44 of a layer, against the measured 0.5), and the mean absolute error was 0.18 eV (20% of the mean size) in rev-vdW-DF2, 0.33 (37%) in r²SCAN+rVV10, 0.18 (21%) in optB88-vdW and 0.27 (30%) in RPBE. These are too few for a pass.", "A lower arrangement may exist. A fragment that is no step's reactant has seldom had such a start.", "Of 161 random states and tops on covered faces, a search twice as long from another seed found one lower by over 0.1 eV for 29 (18%), by 1.12 eV at most, and only a higher one for 25. It found one for 1 of the 2 that had none.", "In 14 random cases with no spin in the narrower cells, VASP's r²SCAN+rVV10 gave the saddles' heights over their two ends within 0.008 eV of this program's on average (1.0% of their mean size), and 0.04 eV at worst."], "outcome": "The top is a saddle that was converged on DFT's forces, with a negative curvature along its mode. DFT relaxations from its two sides gave the structures before and after it. Those could stop at 0.05 eV/Å, so either may be a shelf and no true minimum.", "top_above_the_reactants_eV": {"covered": {"rev-vdW-DF2": 0.43, "r²SCAN+rVV10": 0.45, "optB88-vdW": 0.45, "RPBE": 0.29, "range": "0.16 eV, 40% of their mean size (0.02 eV without RPBE)"}, "clean": {"rev-vdW-DF2": 0.4, "r²SCAN+rVV10": 0.36, "optB88-vdW": 0.42, "RPBE": 0.35}}, "top_above_the_free_molecule_eV": {"covered": {"rev-vdW-DF2": -2.46, "r²SCAN+rVV10": -2.66, "optB88-vdW": -2.28, "RPBE": -1.75, "range": "0.91 eV, 40% of their mean size (0.38 eV without RPBE)", "signs": "agree"}, "clean": {"rev-vdW-DF2": -2.57, "r²SCAN+rVV10": -2.82, "optB88-vdW": -2.39, "RPBE": -2.09}}, "top_above_the_products_eV": {"covered": {"rev-vdW-DF2": 0.68, "r²SCAN+rVV10": 0.79, "optB88-vdW": 0.65, "RPBE": 0.58, "range": "0.21 eV, 31% of their mean size (0.14 eV without RPBE)"}, "clean": {"rev-vdW-DF2": 0.59, "r²SCAN+rVV10": 0.65, "optB88-vdW": 0.59, "RPBE": 0.55}}, "reaction_energy_eV": {"covered": {"rev-vdW-DF2": -0.25, "r²SCAN+rVV10": -0.35, "optB88-vdW": -0.2, "RPBE": -0.29, "range": "0.15 eV, 55% of their mean size (0.15 eV without RPBE)", "signs": "agree"}, "clean": {"rev-vdW-DF2": -0.2, "r²SCAN+rVV10": -0.29, "optB88-vdW": -0.17, "RPBE": -0.19}}, "rise_of_the_top_from_the_clean_face_eV": {"rev-vdW-DF2": 0.11, "r²SCAN+rVV10": 0.16, "optB88-vdW": 0.1, "RPBE": 0.34, "range": "0.24 eV, 135% of their mean size (0.06 eV without RPBE)", "signs": "agree"}, "rates": {"about": "By transition-state theory, at kT/h over the highest in free energy of the top and the two sides, with no tunnelling, diffusion or count of equivalent paths. Where two fragments meet, a constant is per site, and is to be multiplied by both coverages. The adsorbate's atoms vibrate harmonically on a rigid slab, with imaginary modes and those under 50 cm⁻¹ raised to that, which understates the entropy of what is loosely bound. They leave out the layer's own vibrations and the entropy of its arrangements.", "°C": [200, 300, 400], "forward": {"rev-vdW-DF2_zero_point_change_to_the_top_eV": -0.1, "rev-vdW-DF2_prefactor_over_the_top_at_300_°C_per_s": "2.1e+13", "log10_rate_constant_per_s": {"rev-vdW-DF2": [9.8, 10.5, 11.0], "r²SCAN+rVV10": [9.5, 10.3, 10.8], "optB88-vdW": [9.6, 10.3, 10.8], "RPBE": [11.2, 11.6, 12.0], "range": [1.7, 1.3, 1.2], "range_without_RPBE": [0.3, 0.2, 0.2]}}, "backward": {"rev-vdW-DF2_zero_point_change_to_the_top_eV": -0.01, "rev-vdW-DF2_prefactor_over_the_top_at_300_°C_per_s": "8.0e+12", "log10_rate_constant_per_s": {"rev-vdW-DF2": [5.7, 7.0, 7.9], "r²SCAN+rVV10": [4.5, 6.0, 7.0], "optB88-vdW": [6.0, 7.3, 8.1], "RPBE": [6.8, 7.9, 8.6], "range": [2.3, 1.9, 1.6], "range_without_RPBE": [1.5, 1.3, 1.1]}}, "from_the_gas": {"about": "Of an ideal gas that is trapped at every collision, and then either leaves or takes this step, on 15 sites a nm². It assumes a free way to where the path begins, which may be a ready hole in the layer, so the real chance may be orders of magnitude lower.", "collisions_per_site_and_s_at_10_Pa": [22000.0, 20000.0, 18000.0], "log10_chance_per_collision_if_the_way_in_is_free": {"rev-vdW-DF2": [0.0, 0.0, 0.0], "r²SCAN+rVV10": [0.0, 0.0, 0.0], "optB88-vdW": [0.0, 0.0, 0.0], "RPBE": [0.0, 0.0, 0.0], "range": [0.0, 0.0, 0.0], "range_without_RPBE": [0.0, 0.0, 0.0]}}}, "in_rev-vdW-DF2": {"apart": {"BH3*": "B to 3 Mo; H to 1 Mo (×3)", "BH2*": "B to 4 Mo; H to 1 Mo", "H*": "H to 3 Mo"}, "along_the_path": {"before": {"eV_against_the_top_on_the_structures_mesh": -0.14, "parting_B1–H4_Å": 1.32, "bonded": "B to 3 Mo; H to 1 Mo (×2)"}, "top": {"eV_against_the_top_on_the_structures_mesh": 0.0, "parting_B1–H4_Å": 1.8, "bonded": "B to 3 Mo; H to 1 Mo; H to 2 Mo"}, "after": {"eV_against_the_top_on_the_structures_mesh": -0.24, "parting_B1–H4_Å": 2.57, "bonded": "B to 3 Mo; H to 1 Mo; H to 3 Mo"}}, "at_the_top": {"bonds_to_the_slab_Å": {"B1–Mo(s)": [2.25, 2.32, 2.55], "H2–Mo(s)": [1.9], "H4–Mo(s)": [1.88, 2.03]}, "own_bonds_Å": {"B1–H2": 1.3, "B1–H3": 1.21}, "bader_charge_e": -0.93, "bader_charges_e": {"B1": 0.53, "H2": -0.52, "H3": -0.57, "H4": -0.37}, "work_function_eV": {"the_layer_alone": 3.5, "with_it": 3.58}, "wavenumbers_cm-1": "646i 188 331 413 458 635 707 933 1375 1387 1795 2448", "to_the_nearest_spectators_Å": ["H4–H(l) 2.14", "H2–H(l) 2.35", "H2–H(l) 2.37"], "structure_Å": "B1 0.00 0.00 1.55; H2 -0.10 -1.29 1.68; H3 0.10 0.39 2.69; H4 1.77 0.16 1.25; Mo(s) -0.79 -1.33 -0.08; Mo(s) -1.66 1.19 0.03; Mo(s) 1.05 1.25 -0.10; Mo(s) 2.01 -1.35 -0.08; H(l) 2.95 0.21 3.03; H(l) -1.64 -2.60 2.89; H(l) 0.39 -3.16 3.06"}}, "notes": ["Some of the clean face's values are from a cell of another width."], "doubts": ["The barrier to getting through the layer from the gas has no estimate here, and may be what limits this step."], "run_times": ["a search for a fragment's layers with the learned potential PET-MAD (226 atoms): 4,236 s on 16 vCPUs (AMD EPYC).", "anneals by molecular dynamics, and relaxations with a learned potential, and not DFT (170 atoms): 142 s on one shared H100.", "relaxations with a learned potential, and not DFT (170 atoms): 2 s on one shared H100.", "rev-vdW-DF2 relaxation of a slab in our DFT code, 4 runs (170 atoms): 277 to 563 s each on 16 vCPUs (AMD EPYC).", "a run of our DFT code that needed more memory, 2 runs (170 to 174 atoms): 297 to 361 s each on 16 vCPUs (AMD EPYC).", "rev-vdW-DF2 single point on a slab in our DFT code, with a search for lower electronic states, 2 runs (170 to 174 atoms): 303 to 1,085 s each on 32 vCPUs (AMD EPYC, Intel Xeon).", "a search for a fragment's poses with the learned potential PET-MAD (104 atoms): 94 s on 16 vCPUs (AMD EPYC).", "a search for a step's saddles with the learned potential PET-MAD, 2 runs (104 to 174 atoms): 307 to 987 s each on 16 vCPUs (AMD EPYC, Intel Xeon).", "a search for a fragment's poses among spectators with the learned potential PET-MAD (174 atoms): 562 s on 16 vCPUs (AMD EPYC).", "rev-vdW-DF2 search for a saddle and its ends in our DFT code, with the learned potential PET-MAD choosing the steps (174 atoms): 2,016 s on 16 vCPUs (AMD EPYC).", "r²SCAN+rVV10 single point on a slab in our DFT code, with a search for lower electronic states, 2 runs (170 to 174 atoms): 345 to 715 s each on 16 vCPUs (AMD EPYC, Intel Xeon).", "optB88-vdW single point on a slab in our DFT code, with a search for lower electronic states, 2 runs (170 to 174 atoms): 108 to 265 s each on 16 vCPUs (AMD EPYC, Intel Xeon).", "RPBE single point on a slab in our DFT code, with a search for lower electronic states, 2 runs (170 to 174 atoms): 95 to 225 s each on 16 vCPUs (AMD EPYC, Intel Xeon).", "rev-vdW-DF2 single point on a slab in our DFT code, with a search for lower electronic states (170 atoms): 82 s on 16 vCPUs (AMD EPYC).", "rev-vdW-DF2 force constants of an adsorbate by finite differences in our DFT code (174 atoms): 3,357 s on 16 vCPUs (Intel Xeon)."]}